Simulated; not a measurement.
{"formula": "RbCdAsCl6", "space_group": "P312", "property": "band gap", "method": {"name": "HSE06, without phonons or spin–orbit coupling, but for the values that name the coupling", "program": "dft"}, "notes": ["HSE06's band edges were sought on its k-mesh, at points where the ground state's bands lie at or near their edges, and where its own levels pointed to a narrower gap. So a place that symmetry doesn't fix is usually taken from those bands, and is only rough.", "Coordinates of k are in the reciprocal axes of the conventional cell."], "values": {"band_gap_eV": 4.47, "gap_type": "indirect", "valence_top_at": "near k = (0.14, 0.05, 0.5)", "conduction_bottom_at": "near k = (0.67, −0.33, 0.22)", "least_direct_gap_eV": 4.5, "least_direct_gap_at": "near k = (0.67, −0.33, 0.22)", "band_gap_with_spin_orbit_eV": 4.37}, "structure": {"cell": {"a": 6.648, "c": 7.124}, "sites": [["Rb", "1a", 0, 0, 0], ["Cd", "1d", "1/3", "2/3", 0.5], ["As", "1f", "2/3", "1/3", 0.5], ["Cl", "6l", 0.3769, 0.0134, 0.2938]], "relaxed_in": "r²SCAN+rVV10", "starting_structure": "a calculated one from the Alexandria database"}, "ground_state": {"method": "r²SCAN+rVV10", "program": "dft", "energy_above_hull_meV_per_atom": 69, "band_gap_eV": 3.8, "magnetic_order": "none"}, "notes_on_the_results": {"notes": ["The gap with spin–orbit coupling is HSE06's, less the 0.10 eV that the coupling takes from the gap in r²SCAN on this structure."], "on_the_method": {"known_error": "In our tests on ten ionic halides to which it gave 4 to 6 eV, HSE06 was 1.1 to 2.6 eV narrower than the measured band gap."}}, "run_times": {"this_property": ["HSE06 single point with band energies (9 atoms, 3×3×3 k-mesh, bands at 5 k-points): 10 s on 16 vCPUs (AMD EPYC).", "r²SCAN single point, 2 runs (9 atoms): 13 s (4×4×4 k-mesh) and 20 s (150 k-points) on 4 vCPUs (Intel Xeon).", "r²SCAN single point with band energies, 3 runs (9 atoms, 4×4×4 k-mesh): from 22 s (bands at 24 k-points) to 28 s (bands at 36 k-points) on 4 vCPUs (Intel Xeon), summing to 78 s.", "r²SCAN+SOC single point with band energies (9 atoms, 4×4×4 k-mesh, with a search for the band edges over many further k-points): 40 s on 16 vCPUs (Intel Xeon).", "Together these used 21 vCPU-minutes.", "Of these, the runs added for a study of the band edges with spin–orbit coupling (methods run: r²SCAN, r²SCAN+SOC) used 18 vCPU-minutes.", "A calculation may also rest on runs that weren't added for it."]}}